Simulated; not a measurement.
{"formula": "Ga2Te3", "space_group": "Imm2", "property": "Seebeck coefficient against doping and temperature", "of": {"carriers": "electrons"}, "method": {"name": "Boltzmann equation at a constant relaxation time, on r²SCAN's bands with spin–orbit coupling and without rVV10", "program": "The DFT code and BoltzTraP2 26.3.1", "known_error": "In our tests on 18 doped crystals with gaps under 1 eV in r²SCAN, it missed 76 measured coefficients by 24 μV/K in the median, and nine in ten by under 100."}, "notes": ["BoltzTraP2 interpolated the bands from 606 k-points that symmetry leaves distinct, and misses further points near the edges by about 1 meV.", "The undoped values hang on the gap, and the coefficient above all on the assumption that electrons and holes have the same relaxation time. At 300 K they hold only for a perfect crystal, since a real one's defects can outnumber so few carriers. At 300 K the coefficient can be tens of μV/K off, since the sums count no state over 18 kT from the Fermi level.", "Each mass is that of one parabolic band with as many electrons and the same conductivity or Seebeck coefficient. Those are of the electrons alone, and count the undoped crystal's own among them.", "The values without an axis are for grains of all orientations side by side.", "While one sign of carrier conducts, the coefficient depends on how the relaxation time changes with energy, and not on its length. The second set of values has scattering in proportion to the density of states, which in doped crystals missed measurements by more, nearly always falling short, and sometimes had the wrong sign.", "Doping only moves the Fermi level in the static crystal's bands, which is crude at 10²¹ per cm³. Phonon drag and polarons are left out, and whether the crystal can be so doped or so heated isn't calculated.", "The remaining notes are on the crystal's structure and ground state.", "Without spin–orbit coupling, a narrow gap in r²SCAN+rVV10 of a compound of Sb, Te, Hg or Tl can be too wide as well as too narrow."], "caution": "Some of these results are doubtful; see the notes after them.", "values": {"net_doping_per_cm3": [1e+18, 1e+19, 1e+20, 1e+21], "seebeck_coefficient_microvolt_per_K": {"300 K": [-488, -295, -128, -46], "600 K": [-472, -398, -215, -86], "900 K": [-182, -349, -273, -118]}, "seebeck_coefficient_with_scattering_by_density_of_states_microvolt_per_K": {"300 K": [-410, -221, -76, -20], "600 K": [-431, -319, -141, -37], "900 K": [-154, -283, -193, -58]}, "seebeck_coefficient_by_axis_microvolt_per_K": {"a": {"300 K": [-492, -297, -126, -40], "600 K": [-404, -392, -208, -77], "900 K": [-45, -280, -262, -108]}, "b": {"300 K": [-498, -305, -141, -63], "600 K": [-601, -429, -245, -109], "900 K": [-516, -478, -311, -143]}, "c": {"300 K": [-480, -287, -126, -44], "600 K": [-521, -394, -211, -82], "900 K": [-314, -392, -269, -113]}}, "conductivity_over_relaxation_time_1e18_per_ohm_m_s": {"300 K": [0.09, 0.9, 8.7, 68], "600 K": [0.11, 0.83, 8.0, 66], "900 K": [0.65, 1.0, 7.3, 63]}, "conductivity_over_relaxation_time_by_axis_1e18_per_ohm_m_s": {"a": {"300 K": [0.13, 1.3, 13, 90], "600 K": [0.17, 1.2, 12, 86], "900 K": [1.1, 1.5, 10, 81]}, "b": {"300 K": [0.035, 0.35, 3.6, 43], "600 K": [0.044, 0.37, 3.8, 44], "900 K": [0.24, 0.49, 4.0, 43]}, "c": {"300 K": [0.1, 1.0, 9.5, 70], "600 K": [0.11, 0.9, 8.6, 67], "900 K": [0.58, 1.0, 7.8, 64]}}, "undoped_seebeck_coefficient_microvolt_per_K": {"300 K": -288, "600 K": -179, "900 K": -148}, "undoped_seebeck_coefficient_with_scattering_by_density_of_states_microvolt_per_K": {"300 K": -605, "600 K": -242, "900 K": -125}, "undoped_seebeck_coefficient_by_axis_microvolt_per_K": {"a": {"300 K": -16, "600 K": -12, "900 K": -6}, "b": {"300 K": -980, "600 K": -632, "900 K": -517}, "c": {"300 K": -619, "600 K": -368, "900 K": -292}}, "undoped_conductivity_over_relaxation_time_1e18_per_ohm_m_s": {"300 K": 0.00011, "600 K": 0.062, "900 K": 0.63}, "undoped_conductivity_over_relaxation_time_by_axis_1e18_per_ohm_m_s": {"a": {"300 K": 0.0002, "600 K": 0.11, "900 K": 1.1}, "b": {"300 K": 2.9e-05, "600 K": 0.018, "900 K": 0.22}, "c": {"300 K": 0.0001, "600 K": 0.055, "900 K": 0.55}}, "undoped_carriers_of_each_sign_per_cm3": {"300 K": 790000000000000.0, "600 K": 4.7e+17, "900 K": 5.3e+18}, "fermi_level_above_the_conduction_band_bottom_eV": {"300 K": [-0.08, -0.01, 0.08, 0.28], "600 K": [-0.21, -0.1, 0.04, 0.27], "900 K": [-0.25, -0.19, -0.02, 0.25]}, "conductivity_mass_in_electron_masses": {"300 K": [0.31, 0.31, 0.32, 0.42], "600 K": [0.34, 0.34, 0.35, 0.43], "900 K": [0.38, 0.38, 0.39, 0.45]}, "seebeck_mass_in_electron_masses": {"300 K": [0.96, 0.98, 1.1, 1.6], "600 K": [1.1, 1.1, 1.2, 1.5], "900 K": [1.3, 1.3, 1.3, 1.5]}, "highest_power_factor_over_relaxation_time_1e10_W_per_m_K2_s": {"300 K": 15, "600 K": 49, "900 K": 88}, "doping_at_that_power_factor_per_cm3": {"300 K": 8e+20, "600 K": 7e+20, "900 K": 8e+20}, "seebeck_coefficient_at_that_power_factor_microvolt_per_K": {"300 K": -51, "600 K": -102, "900 K": -134}, "with_a_coefficient_of_at_least_100_microvolt_per_K": {"highest_power_factor_over_relaxation_time_1e10_W_per_m_K2_s": {"300 K": 14}, "doping_at_that_power_factor_per_cm3": {"300 K": 1e+20}, "seebeck_coefficient_at_that_power_factor_microvolt_per_K": {"300 K": -126}}, "gap_of_these_bands_eV": 0.55}, "structure": {"cell": {"a": 4.155, "b": 12.533, "c": 6.013}, "sites": [["Ga", "4d", 0, 0.1613, 0], ["Te", "2a", 0, 0, 0.2603], ["Te", "4d", 0, 0.3439, 0.2208]], "relaxed_in": "r²SCAN+rVV10", "starting_structure": "a calculated one from the Materials Project"}, "ground_state": {"method": "r²SCAN+rVV10", "program": "dft", "energy_above_hull_meV_per_atom": 11, "magnetic_order": "none"}, "notes_on_the_results": {"notes": ["The undoped crystal's own electrons and holes change the coefficient by 10 μV/K or more up to 10¹⁸ per cm³ at 600 K and up to 10¹⁹ at 900 K, and the second set's often at heavier doping and lower temperature too. Those values hang on the gap, and on giving electrons and holes the same relaxation time. r²SCAN usually makes a gap too narrow. HSE06 gives these bands a gap of 0.92 eV.", "The bands have a gap of 0.55 eV, against a gap of 0.54 eV without spin–orbit coupling.", "Within 0.3 eV of their bottom, the conduction bands have minima at a point near k = (0, 0.91, 0.36) (2 valleys), at a point near k = (0.37, 1, 0) (2 valleys, in one spin–orbit branch, 0.01 eV higher), at a point near k = (0.35, 1, 0) (2 valleys, in one spin–orbit branch, 0.07 eV higher), at Γ (one valley, 0.17 eV higher) and further off at other points. Here k is in the reciprocal axes of the conventional cell. Valleys with a barrier of under 15 meV between them count as one. Where the coupling parts the spins, a valley that is named for a point may lie beside it.", "The highest power factor is sought among the dopings of 10¹⁷ to 10²¹ per cm³ that give the coefficient the carriers' own sign, and leave the Fermi level within 0.5 eV of the gap. At 300 K its coefficient is under 100 μV/K in size, so the carriers' own conduction of heat would leave a poor thermoelectric.", "The remaining notes are on the crystal's structure and ground state.", "The crystal lies 11 meV per atom above another structure of this formula, one from the Materials Project in space group Cc."]}, "run_times": {"this_property": ["r²SCAN single point, 2 runs (5 atoms): 10 s (64 k-points) and 16 s (243 k-points) on 4 vCPUs (AMD EPYC).", "r²SCAN single point with band energies, 2 runs (5 atoms, 135 k-points): 12 s (bands at 28 k-points) and 20 s (bands at 164 k-points) on 4 vCPUs (AMD EPYC).", "r²SCAN+SOC single point with band energies, 4 runs (5 atoms, 135 k-points): from 11 s (bands at 50 k-points) to 30 s (bands at 200 k-points) on 16 vCPUs (AMD EPYC), summing to 90 s.", "BoltzTraP2, band interpolation and Boltzmann transport (5 atoms, 10 bands, 606 irreducible k-points): 18 s on 4 vCPUs (Intel Xeon).", "BoltzTraP2, band interpolation and search for valleys (5 atoms, 10 bands, 606 irreducible k-points): 17 s on 4 vCPUs (Intel Xeon).", "Together these used 30 vCPU-minutes."]}}